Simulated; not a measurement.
{"formula": "Ag4Zn5Sn", "space_group": "Immm", "property": "electric field gradients and quadrupole couplings", "method": {"name": "r²SCAN", "program": "dft", "known_error": "In our tests on 74 crystals, 83 quadrupole couplings of various elements lay typically 10% from the measured ones, and within 25% four times in five, though small ones can be far off."}, "notes": ["The gradients are for atoms at rest. Vzz is the tensor's principal value of largest size. A coupling is the size of eQVzz/h, for the isotope's tabulated quadrupole moment Q (Stone, IAEA, INDC(NDS)-0833, 2021). A site's number counts its element's sites in the structure's order.", "Spin–orbit coupling is left out, which can move the gradients at and beside Sn. In our tests it moved some heavy elements' by next to nothing, and Bi's in Bi₂Se₃ by over half.", "The remaining notes are on the crystal's structure and ground state.", "r²SCAN puts grey tin, the reference for Sn, about 0.1 eV per atom too far below white tin, the metal (against the real difference in Mehl et al., arXiv:2010.07168). So a metal's formation energy can be about 0.1 eV too high for each Sn atom, as our fit to measured intermetallics also finds, with a wide scatter. That changes its energy above the hull only where elemental Sn is a competing phase."], "caution": "Some of these results are doubtful; see the notes after them.", "structure": {"cell": {"a": 4.273, "b": 8.488, "c": 9.48}, "sites": [["Ag", "4g", 0, 0.2625, 0], ["Ag", "4i", 0, 0, 0.1895], ["Zn", "2b", 0, 0.5, 0.5], ["Zn", "8l", 0, 0.2885, 0.3131], ["Sn", "2c", 0.5, 0.5, 0]], "relaxed_in": "r²SCAN", "starting_structure": "a calculated one from the Alexandria database"}, "values": {"sites": {"Ag1": {"Vzz_1e21_V_per_m2": -1.05, "asymmetry": 0.95}, "Ag2": {"Vzz_1e21_V_per_m2": 3.69, "asymmetry": 1.0}, "Zn1": {"Vzz_1e21_V_per_m2": -3.77, "asymmetry": 0.42, "Vzz_axis": "along c", "isotope": "67Zn", "quadrupole_coupling_size_MHz": 11.1, "highest_NQR_line_MHz": 3.23}, "Zn2": {"Vzz_1e21_V_per_m2": 4.96, "asymmetry": 0.01, "Vzz_axis": "at 84° to its shortest bond (to Zn)", "isotope": "67Zn", "quadrupole_coupling_size_MHz": 14.6, "highest_NQR_line_MHz": 4.39}, "Sn": {"Vzz_1e21_V_per_m2": -2.99, "asymmetry": 0.0}}}, "ground_state": {"method": "r²SCAN", "program": "dft", "energy_above_hull_meV_per_atom": 79, "magnetic_order": "none"}, "notes_on_the_results": {"notes": ["At Ag1, Ag2 and Sn, a coarser mesh of k-points may change the gradient by up to a quarter, or by 0.04 × 10²¹ V/m² where it is small.", "Where the asymmetry is near 1, Vzz's sign and axis say little."]}, "run_times": {"this_property": ["r²SCAN single point with electric field gradients, 2 runs (10 atoms): 17 s (1,152 k-points) and 27 s (2,560 k-points) on 16 vCPUs (AMD EPYC)."]}}